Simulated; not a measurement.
{"series": "AlH2(Me-amd)* (Me-amd is N,N'-dimethylacetamidinate, C4H9N2), on the clean faces of conductors", "what_changes": "the face", "about": "These values are gathered from the members' own records, and the series may have further members that aren't given here. A pair of members is compared in the methods that have both. The methods disagree on it if two put it in opposite orders, each by more than any stated margin, and it's otherwise too close to tell if one is within that margin. Signs are counted likewise. A percentage is null where the mean size is within the margin. Agreement between methods doesn't show that they're right.", "quantities": [{"quantity": "the energy of AlH2(Me-amd)(g) → AlH2(Me-amd)*, in eV", "methods_and_checks": ["Plane-wave PAW DFT. rev-vdW-DF2 made the structures and vibrations, from starts that learned potentials proposed, and r²SCAN+rVV10, optB88-vdW and RPBE are single points on those structures. optB88-vdW is close kin to rev-vdW-DF2, so their agreement shows little, and RPBE has no dispersion, so it binds large fragments too weakly. A star marks what is adsorbed. Each fragment is alone in its cell on a clean face, where a film that grows is crowded and rough. Energies are electronic, with no zero-point energy unless they say so. Against 9 binding energies of H, O and small molecules on Ru, Rh and Ir, derived from measurements, the mean absolute error was 0.33 eV (29% of the mean size) in rev-vdW-DF2, 0.49 (43%) in r²SCAN+rVV10, 0.33 (29%) in optB88-vdW and 0.29 (25%) in RPBE. In rev-vdW-DF2, all of them were too strong. RPBE's error is mostly that of NH₃ and two alkanes, which it binds too weakly or not at all. In rev-vdW-DF2, 7 differences between them of over 0.2 eV (0.61 on average) were 25% off, and 100% had the right sign. So rev-vdW-DF2 missed our pass mark (0.2 eV and 25%, with differences under 50% off and 85% right in sign). Trends between faces are barely tested. No measured case had a halogen, a precursor or a large ligand, or was on Mo or a compound. In all 26 whole reactions that were checked against tabulated enthalpies (of metal halides, carbonyls and RuO₄), all four methods put the way from the gaseous precursor to the film too far uphill, by a mean 1.6 to 1.9 eV a molecule (47% to 57% of the mean size). Their spread doesn't show this error, and how it's shared among the steps is unknown."], "members": [{"member": "Al₃Sc(111)", "note": "In DFT 3 of its 5 starts didn't stay whole, and the lowest of those became AlH(Me-amd)* + H*, so this minimum may be a high and short-lived one, whose energy is no guide to how strongly the face binds it.", "rev-vdW-DF2": -1.47, "r²SCAN+rVV10": -1.56, "optB88-vdW": -1.49, "RPBE": 0.35}, {"member": "Co(0001)", "rev-vdW-DF2": -2.32, "r²SCAN+rVV10": -2.47, "optB88-vdW": -2.27, "RPBE": -0.49}, {"member": "CoAl(110)", "rev-vdW-DF2": -3.72, "r²SCAN+rVV10": -4.25, "optB88-vdW": -3.58, "RPBE": -2.82}, {"member": "Cu(111)", "note": "In DFT 3 of its 5 starts didn't stay whole, and the lowest of those became AlH(Me-amd)* + H*, so this minimum may be a high and short-lived one, whose energy is no guide to how strongly the face binds it.", "rev-vdW-DF2": -1.62, "r²SCAN+rVV10": -2.13, "optB88-vdW": -1.55, "RPBE": -0.61}, {"member": "Ir(111)", "note": "It is 1.15 eV higher in rev-vdW-DF2 in the lowest pose found with no bond past the usual limit.", "rev-vdW-DF2": -4.16, "r²SCAN+rVV10": -4.81, "optB88-vdW": -4.05, "RPBE": -3.14}, {"member": "IrAl(110)", "note": "It is 1.08 eV higher in rev-vdW-DF2 in the lowest pose found with no bond past the usual limit.", "rev-vdW-DF2": -3.91, "r²SCAN+rVV10": -4.53, "optB88-vdW": -3.75, "RPBE": -3.07}, {"member": "Ni(111)", "note": "In DFT 3 of its 5 starts didn't stay whole, and the lowest of those became AlH(Me-amd)* + H*, so this minimum may be a high and short-lived one, whose energy is no guide to how strongly the face binds it.", "rev-vdW-DF2": -2.13, "r²SCAN+rVV10": -2.43, "optB88-vdW": -2.1, "RPBE": -0.7}, {"member": "NiAl(100)", "rev-vdW-DF2": -3.7, "r²SCAN+rVV10": -4.02, "optB88-vdW": -3.77, "RPBE": -2.0}, {"member": "NiAl(110)", "rev-vdW-DF2": -2.15, "r²SCAN+rVV10": -2.62, "optB88-vdW": -2.04, "RPBE": -1.33}, {"member": "Ni₂Al₃(10-11)", "rev-vdW-DF2": -2.91, "r²SCAN+rVV10": -3.15, "optB88-vdW": -3.01, "RPBE": -1.24}, {"member": "Rh(111)", "note": "It is 0.43 eV higher in rev-vdW-DF2 in the lowest pose found with no bond past the usual limit. In DFT 1 of its 5 starts didn't stay whole, and the lowest of those became AlH(Me-amd)* + H*, so this minimum may be a high and short-lived one, whose energy is no guide to how strongly the face binds it.", "rev-vdW-DF2": -3.66, "r²SCAN+rVV10": -4.17, "optB88-vdW": -3.56, "RPBE": -2.62}, {"member": "RhAl(110)", "rev-vdW-DF2": -3.4, "r²SCAN+rVV10": -3.9, "optB88-vdW": -3.26, "RPBE": -2.54}, {"member": "Ru(0001)", "note": "In DFT 1 of its 5 starts didn't stay whole, and the lowest of those became AlH(Me-amd)* + H*, so this minimum may be a high and short-lived one, whose energy is no guide to how strongly the face binds it.", "rev-vdW-DF2": -3.61, "r²SCAN+rVV10": -4.09, "optB88-vdW": -3.5, "RPBE": -2.63}, {"member": "RuAl(100)", "rev-vdW-DF2": -2.48, "r²SCAN+rVV10": -2.73, "optB88-vdW": -2.49, "RPBE": -1.32}, {"member": "RuAl(110)", "rev-vdW-DF2": -3.94, "r²SCAN+rVV10": -4.41, "optB88-vdW": -3.82, "RPBE": -3.06}, {"member": "η₂-CuAl(001)", "rev-vdW-DF2": -2.37, "r²SCAN+rVV10": -2.55, "optB88-vdW": -2.49, "RPBE": -0.77}, {"member": "θ-CuAl₂(001)", "rev-vdW-DF2": -2.18, "r²SCAN+rVV10": -2.58, "optB88-vdW": -2.18, "RPBE": -0.65}, {"member": "θ-CuAl₂(101)", "rev-vdW-DF2": -1.6, "r²SCAN+rVV10": -1.88, "optB88-vdW": -1.62, "RPBE": -0.24}], "agreement": {"margin": 0.05, "all methods but RPBE": {"on_each_member's_sign": {"agree": 18, "disagree": 0}, "on_each_pair's_order": {"agree": 134, "disagree": 9, "too_close_to_tell": 10}}, "all methods": {"on_each_member's_sign": {"agree": 17, "disagree": 1}, "on_each_pair's_order": {"agree": 128, "disagree": 15, "too_close_to_tell": 10}}, "r²SCAN+rVV10 against rev-vdW-DF2": {"on_each_member's_sign": {"agree": 18, "disagree": 0}, "on_each_pair's_order": {"agree": 138, "disagree": 4, "too_close_to_tell": 11}, "mean_difference": -0.386, "mean_absolute_difference_as_percent_of_the_mean_size": 13.5, "mean_absolute_difference_in_changes_between_members_as_percent_of_their_mean_size": 18.1}, "optB88-vdW against rev-vdW-DF2": {"on_each_member's_sign": {"agree": 18, "disagree": 0}, "on_each_pair's_order": {"agree": 140, "disagree": 0, "too_close_to_tell": 13}, "mean_difference": 0.0444, "mean_absolute_difference_as_percent_of_the_mean_size": 2.9, "mean_absolute_difference_in_changes_between_members_as_percent_of_their_mean_size": 9.5}, "RPBE against rev-vdW-DF2": {"on_each_member's_sign": {"agree": 17, "disagree": 1}, "on_each_pair's_order": {"agree": 133, "disagree": 9, "too_close_to_tell": 11}, "mean_difference": 1.25, "mean_absolute_difference_as_percent_of_the_mean_size": 43.7, "mean_absolute_difference_in_changes_between_members_as_percent_of_their_mean_size": 40.0}}}]}